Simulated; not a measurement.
{"formula": "NaLiMgO2", "space_group": "P3m1", "property": "electric field gradients and quadrupole couplings", "method": {"name": "r²SCAN", "program": "dft", "known_error": "In our tests on 74 crystals, 83 quadrupole couplings of various elements lay typically 10% from the measured ones, and within 25% four times in five, though small ones can be far off."}, "notes": ["The gradients are for atoms at rest. Vzz is the tensor's principal value of largest size. A coupling is the size of eQVzz/h, for the isotope's tabulated quadrupole moment Q (Stone, IAEA, INDC(NDS)-0833, 2021). A site's number counts its element's sites in the structure's order.", "The remaining notes are on the crystal's structure and ground state.", "The gap in r²SCAN is typically 20 to 30% too narrow, by our tests."], "values": {"sites": {"Na": {"Vzz_1e21_V_per_m2": -0.52, "asymmetry": 0.0, "Vzz_axis": "along c", "isotope": "23Na", "quadrupole_coupling_size_MHz": 1.31, "highest_NQR_line_MHz": 0.657}, "Li": {"Vzz_1e21_V_per_m2": 0.47, "asymmetry": 0.0, "isotope": "7Li", "quadrupole_coupling_size_MHz": 0.458, "highest_NQR_line_MHz": 0.229}, "Mg": {"Vzz_1e21_V_per_m2": -0.122, "asymmetry": 0.0, "isotope": "25Mg", "quadrupole_coupling_size_MHz": 0.585, "highest_NQR_line_MHz": 0.175}, "O1": {"Vzz_1e21_V_per_m2": -0.162, "asymmetry": 0.0, "isotope": "17O", "quadrupole_coupling_size_MHz": 0.1, "highest_NQR_line_MHz": 0.03}, "O2": {"Vzz_1e21_V_per_m2": 2.19, "asymmetry": 0.0, "isotope": "17O", "quadrupole_coupling_size_MHz": 1.36, "highest_NQR_line_MHz": 0.407}}}, "structure": {"cell": {"a": 3.289, "c": 5.791}, "sites": [["Na", "1a", 0, 0, 0], ["Li", "1b", "1/3", "2/3", 0.2968], ["Mg", "1c", "2/3", "1/3", 0.5958], ["O", "1b", "1/3", "2/3", 0.699], ["O", "1c", "2/3", "1/3", 0.2556]], "relaxed_in": "r²SCAN", "starting_structure": "a calculated one, made by putting other elements into a structure from the Materials Project or the Crystallography Open Database and relaxing it with the learned potential PET-OMat"}, "ground_state": {"method": "r²SCAN", "program": "dft", "energy_above_hull_meV_per_atom": 37, "magnetic_order": "none"}, "run_times": {"this_property": ["r²SCAN single point with electric field gradients (5 atoms, 847 k-points): 11 s on 4 vCPUs (Intel Xeon)."]}}